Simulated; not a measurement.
{"material": "amorphous SiO₂/largely crystalline HfO₂ with an oxide layer of 75% Al and 25% Pb", "family": "dipole layers between amorphous silica and largely crystalline hafnia", "design": {"dopant": "Pb", "codopant": "Al", "share": 75}, "added_cations_1e14_per_cm2": {"Al": 5.44, "Pb": 1.81}, "method": "Learned potentials made this structure. NEP89 quenched the two films, and PET-MAD relaxed them, and then, with every mass set to 25 u, melted the middle of the stack at 5000 K, held it at 3200 K for 4.5 ps, cooled it to 1400 K in 9 ps and then to 100 K, and relaxed it. r²SCAN at 500 eV (PAW, Γ point, dipole correction) then relaxed it for up to 12 steps, towards 0.12 eV/Å. Atoms tagged 0 stayed where the potentials put them, and those tagged 2 moved as one body. The undoped stacks' and crystalline oxides' values were calculated beforehand in the DFT code, with the same PAW files. A threshold shift is the vacuum step of a blank, which is the same stack with a layer of HfO₂, less this stack's.", "check_against_measurements": "This method missed its check: for six elements, differences between mean shifts were 0.32 V off, where 0.25 was allowed and predicting no change gives 0.44. That supports a large change's direction, and not its size. The other quantities are unchecked. Measured with Al alone, in other stacks: +40 mV for each 10¹⁴/cm² (Suarez-Segovia et al., IEEE Electron Device Letters), and +0.12 V for 0.56 nm of its oxide (Zheng et al., IEEE Transactions on Electron Devices, 2022). No measured shift was compared for Pb.", "limits": "There is no silicon channel, gate metal or fixed charge, and the layer was put at the interface by hand. The potentials have no explicit long-range electrostatics. PET-MAD's energies favour large dipoles more than r²SCAN's do, so it probably exaggerates differences between layers. The slab's free faces can set its gap. The melt's height is fixed by an assumed volume for each oxide, which the added thickness mostly repeats.", "note": "This is one small glass. Its step scatters from glass to glass by 0.6 to 1.2 V, depending on the layer, so only the mean of many is a prediction. A state's shares are as the DFT code divides it among the atoms, and another division would give other shares.", "zero_of_the_shifts": "The blank only adds HfO₂ to HfO₂, which should shift nothing, yet its vacuum step lies 0.26 ± 0.05 V from that of the stack with no layer, for an unknown cause. So the zero of these shifts is unsure by about that much, and those from the blank were mostly more negative than the measured ones. This layer's mean shift is negative from the blank and positive from the stack with no layer, so the calculation doesn't show which way it moves a threshold.", "threshold_shift_of_all_cells_V": {"mean": -0.208, "standard_error": 0.081, "cells": 128, "mean_from_the_stack_with_no_layer": 0.057}, "r2SCAN": {"vacuum_step_hafnia_less_silica_eV": -1.942, "slab_gap_eV": 3.962, "highest_filled_state_shares": {"O": 0.89, "Si": 0.03, "Hf": 0.0, "Pb": 0.07, "Al": 0.0}, "lowest_empty_state_shares": {"O": 0.4, "Si": 0.0, "Hf": 0.6, "Pb": 0.0, "Al": 0.0}, "threshold_shift_V": 0.247, "largest_force_left_eV_per_angstrom": 0.352, "dopants": {"Al": {"effective_coordination_number": 4.13, "oxygen_bond_angstrom": 1.8, "share_of_its_oxygens_on_Si": 0.17, "share_of_its_oxygens_on_Hf": 0.92}, "Pb": {"effective_coordination_number": 2.91, "oxygen_bond_angstrom": 2.288, "share_of_its_oxygens_on_Si": 0.5, "share_of_its_oxygens_on_Hf": 0.67}}, "Si_O_Si_bridges": 44, "oxygens_on_one_Si": 8, "O_O_bonds": 0}, "structure_from_the_learned_potentials": {"cell_angstrom": [10.5, 10.5, 29.0], "elements": "O O O O O Si Si O O O O O O O Si O O Si O O O Si Si Si Si O O Si O O O Si O Si O O O O O O O Si O O O Si O Si O O Si Si O O Si O Si O O Si Si O O O Si O Si O O Si O Si O O O O Hf Hf O Hf Hf O O O O O O O O Hf O O Hf Hf O Hf O Hf Hf O O O Hf O Hf Hf O Hf O Hf O O O O Hf O Hf Hf O Hf O Hf O Hf O O O O O O O O O O O O O O O Hf Hf Hf O O O O Pb Al O O Al O O O Al O O Al Al O O Al Pb", "tags": "0001000011000001111000010111010011111001001001101011111011010011100111102112122122111112222121222111112112221121221212221112111222121122212121121111111111111111111", "positions_angstrom": [[8.595, 2.858, 5.312], [7.49, 2.323, 7.623], [4.572, 2.184, 7.907], [4.397, 6.522, 12.139], [8.938, 7.068, 8.564], [7.246, 3.088, 6.214], [4.482, 1.883, 6.318], [7.182, 4.684, 6.496], [7.892, 3.036, 11.8], [4.776, 0.108, 9.546], [0.291, 10.341, 7.977], [3.583, 8.041, 5.86], [9.866, 8.601, 6.271], [5.073, 6.066, 6.425], [10.054, 2.414, 5.914], [10.021, 4.644, 11.654], [1.922, 5.566, 12.155], [4.83, 1.711, 9.427], [3.772, 2.299, 10.524], [5.875, 2.416, 5.634], [7.478, 7.368, 6.462], [3.532, 6.531, 6.464], [8.811, 2.454, 8.545], [4.238, 8.147, 12.014], [6.568, 6.095, 6.999], [8.825, 3.761, 9.459], [2.167, 10.408, 10.232], [4.032, 2.392, 12.162], [2.935, 6.519, 7.985], [3.426, 5.028, 10.075], [10.207, 0.818, 5.577], [3.209, 9.513, 6.448], [3.993, 3.984, 12.47], [9.996, 8.798, 11.855], [1.544, 3.036, 15.783], [2.943, 1.508, 12.929], [9.032, 1.162, 9.47], [2.65, 5.409, 5.651], [6.499, 6.269, 8.62], [6.286, 2.19, 9.976], [4.184, 0.282, 6.073], [2.167, 3.931, 6.192], [0.973, 5.71, 9.697], [8.343, 9.506, 8.089], [10.048, 2.59, 7.525], [7.653, 6.824, 9.616], [5.561, 1.902, 12.502], [9.527, 10.202, 8.987], [7.849, 5.706, 10.786], [0.786, 3.398, 5.488], [3.462, 5.286, 11.695], [2.194, 4.401, 16.237], [9.896, 9.442, 10.353], [3.861, 8.376, 10.449], [0.589, 5.828, 11.286], [2.064, 4.099, 7.826], [3.417, 9.685, 9.598], [3.597, 4.646, 15.542], [1.741, 9.798, 5.853], [8.6, 4.268, 10.968], [8.673, 8.107, 7.295], [3.147, 9.31, 8.05], [0.008, 7.278, 11.656], [5.71, 8.82, 12.37], [7.134, 9.149, 11.663], [3.262, 2.797, 5.787], [2.335, 5.307, 8.897], [7.2, 8.22, 10.311], [7.307, 0.275, 11.492], [6.815, 1.824, 11.47], [8.487, 8.749, 12.484], [0.245, 10.005, 6.387], [3.943, 2.718, 23.621], [5.051, 2.688, 19.975], [1.234, 5.753, 16.297], [1.502, 2.717, 23.682], [8.719, 1.032, 19.497], [2.651, 4.466, 23.256], [9.151, 7.966, 21.667], [0.901, 9.956, 18.129], [0.062, 6.216, 22.157], [9.192, 9.721, 23.617], [7.841, 6.252, 19.83], [5.18, 6.043, 19.961], [5.275, 4.202, 17.95], [4.923, 9.784, 20.014], [1.461, 1.513, 18.006], [9.191, 2.72, 23.62], [6.75, 2.718, 23.674], [2.65, 0.966, 23.255], [6.431, 0.969, 21.856], [10.354, 6.312, 20.019], [7.897, 4.468, 23.248], [3.81, 4.495, 19.549], [1.501, 9.714, 23.68], [0.064, 2.718, 22.151], [9.154, 0.974, 21.664], [1.106, 6.204, 18.397], [3.532, 1.111, 19.588], [0.02, 4.352, 18.3], [2.459, 4.387, 17.923], [6.479, 3.724, 15.462], [2.65, 7.965, 23.257], [6.969, 1.233, 18.206], [1.733, 9.19, 14.399], [5.312, 6.218, 22.147], [6.426, 4.469, 21.857], [7.898, 7.967, 23.249], [7.325, 8.052, 18.106], [8.344, 4.019, 15.984], [3.903, 0.969, 21.67], [9.981, 7.371, 17.625], [6.75, 6.219, 23.673], [3.944, 9.721, 23.627], [8.897, 8.012, 19.471], [3.902, 7.972, 21.67], [3.396, 8.19, 19.602], [7.9, 0.969, 23.247], [1.179, 0.967, 21.866], [0.066, 9.716, 22.15], [2.65, 6.224, 19.746], [8.968, 4.546, 19.581], [2.526, 2.886, 19.935], [5.313, 2.718, 22.148], [0.451, 7.889, 14.837], [1.903, 8.093, 18.153], [10.333, 9.521, 19.889], [1.177, 4.469, 21.87], [1.503, 6.216, 23.688], [3.946, 6.218, 23.624], [7.75, 2.942, 19.731], [6.751, 9.719, 23.675], [4.734, 7.988, 18.144], [2.371, 9.997, 19.623], [9.148, 4.474, 21.665], [3.899, 4.472, 21.667], [9.192, 6.217, 23.629], [10.261, 2.594, 20.022], [1.179, 7.962, 21.868], [6.166, 9.845, 18.337], [5.312, 9.719, 22.151], [6.396, 6.308, 18.361], [7.738, 9.782, 19.774], [6.428, 7.969, 21.858], [3.395, 8.84, 15.643], [5.886, 9.48, 16.319], [4.425, 0.541, 15.574], [10.252, 6.747, 15.888], [3.106, 8.701, 12.994], [0.484, 9.737, 12.749], [6.306, 2.813, 18.702], [1.115, 0.046, 15.909], [7.781, 4.734, 17.807], [4.44, 0.758, 17.882], [5.209, 4.694, 16.094], [9.463, 2.44, 16.033], [5.574, 6.422, 16.349], [4.805, 8.059, 16.326], [1.093, 3.008, 18.891], [9.084, 5.649, 15.296], [9.667, 0.434, 17.873], [0.524, 1.7, 16.308], [1.164, 1.229, 11.55]]}, "structure_after_r2SCAN": {"cell_angstrom": [10.5, 10.5, 29.0], "elements": "O O O O O Si Si O O O O O O O Si O O Si O O O Si Si Si Si O O Si O O O Si O Si O O O O O O O Si O O O Si O Si O O Si Si O O Si O Si O O Si Si O O O Si O Si O O Si O Si O O O O Hf Hf O Hf Hf O O O O O O O O Hf O O Hf Hf O Hf O Hf Hf O O O Hf O Hf Hf O Hf O Hf O O O O Hf O Hf Hf O Hf O Hf O Hf O O O O O O O O O O O O O O O Hf Hf Hf O O O O Pb Al O O Al O O O Al O O Al Al O O Al Pb", "tags": "0001000011000001111000010111010011111001001001101011111011010011100111102112122122111112222121222111112112221121221212221112111222121122212121121111111111111111111", "positions_angstrom": [[8.595, 2.858, 5.312], [7.49, 2.323, 7.623], [4.572, 2.184, 7.907], [4.536, 6.381, 12.053], [8.938, 7.068, 8.564], [7.246, 3.088, 6.214], [4.482, 1.883, 6.318], [7.182, 4.684, 6.496], [7.934, 3.021, 11.794], [4.877, 0.071, 9.478], [0.291, 10.341, 7.977], [3.583, 8.041, 5.86], [9.866, 8.601, 6.271], [5.073, 6.066, 6.425], [10.054, 2.414, 5.914], [10.053, 4.646, 11.668], [1.982, 5.556, 12.139], [4.875, 1.675, 9.403], [3.792, 2.191, 10.515], [5.875, 2.416, 5.634], [7.478, 7.368, 6.462], [3.532, 6.531, 6.464], [8.811, 2.454, 8.545], [4.416, 8.002, 11.886], [6.568, 6.095, 6.999], [8.853, 3.76, 9.459], [2.336, 10.169, 10.368], [4.055, 2.298, 12.148], [2.935, 6.519, 7.985], [3.429, 4.949, 10.045], [10.207, 0.818, 5.577], [3.209, 9.513, 6.448], [3.968, 3.885, 12.439], [10.07, 8.8, 11.84], [1.608, 2.866, 15.861], [2.994, 1.374, 12.914], [9.03, 1.16, 9.472], [2.65, 5.409, 5.651], [6.499, 6.269, 8.62], [6.312, 2.185, 9.98], [4.184, 0.282, 6.073], [2.167, 3.931, 6.192], [0.984, 5.71, 9.702], [8.343, 9.506, 8.089], [10.048, 2.59, 7.525], [7.666, 6.807, 9.611], [5.599, 1.862, 12.489], [9.527, 10.202, 8.987], [7.874, 5.693, 10.782], [0.786, 3.398, 5.488], [3.501, 5.204, 11.656], [2.4, 4.229, 16.018], [9.933, 9.45, 10.345], [4.169, 8.25, 10.301], [0.631, 5.822, 11.291], [2.064, 4.099, 7.826], [3.57, 9.582, 9.575], [3.772, 4.379, 15.242], [1.741, 9.798, 5.853], [8.636, 4.264, 10.967], [8.673, 8.107, 7.295], [3.147, 9.31, 8.05], [0.063, 7.278, 11.646], [5.82, 8.72, 12.403], [7.219, 9.123, 11.675], [3.262, 2.797, 5.787], [2.335, 5.307, 8.897], [7.264, 8.21, 10.32], [7.343, 0.252, 11.5], [6.863, 1.805, 11.463], [8.574, 8.75, 12.498], [0.245, 10.005, 6.387], [4.416, 2.694, 23.284], [5.542, 2.698, 19.588], [1.517, 5.618, 16.003], [1.975, 2.693, 23.344], [9.189, 1.025, 19.196], [3.124, 4.442, 22.919], [9.624, 7.942, 21.33], [1.474, 9.987, 17.88], [0.536, 6.192, 21.82], [9.665, 9.697, 23.28], [8.25, 6.126, 19.315], [5.592, 6.105, 19.627], [5.57, 4.292, 17.594], [5.458, 9.686, 19.677], [2.297, 1.339, 17.995], [9.664, 2.697, 23.283], [7.223, 2.694, 23.337], [3.123, 0.942, 22.918], [6.904, 0.945, 21.519], [10.758, 6.278, 19.702], [8.37, 4.444, 22.911], [4.223, 4.448, 19.234], [1.974, 9.691, 23.343], [0.537, 2.694, 21.814], [9.627, 0.95, 21.326], [1.508, 6.167, 18.102], [3.979, 1.08, 19.249], [0.418, 4.277, 18.017], [2.8, 4.299, 17.66], [6.65, 3.731, 15.044], [3.123, 7.941, 22.92], [7.482, 1.261, 17.854], [1.973, 9.153, 14.182], [5.785, 6.195, 21.81], [6.9, 4.445, 21.52], [8.371, 7.943, 22.912], [7.72, 7.99, 17.74], [8.515, 3.833, 15.548], [4.376, 0.945, 21.332], [10.342, 7.274, 17.338], [7.224, 6.195, 23.336], [4.417, 9.697, 23.29], [9.298, 7.936, 19.085], [4.375, 7.948, 21.333], [3.894, 8.1, 19.278], [8.373, 0.945, 22.91], [1.652, 0.943, 21.528], [0.539, 9.692, 21.813], [3.057, 6.169, 19.427], [9.393, 4.43, 19.267], [2.988, 2.907, 19.714], [5.786, 2.694, 21.811], [0.762, 7.792, 14.636], [2.323, 8.052, 17.852], [10.731, 9.571, 19.447], [1.65, 4.445, 21.533], [1.976, 6.192, 23.351], [4.419, 6.195, 23.287], [8.209, 2.831, 19.602], [7.224, 9.695, 23.338], [5.166, 7.921, 17.754], [2.903, 9.861, 19.424], [9.621, 4.45, 21.328], [4.372, 4.448, 21.33], [9.665, 6.194, 23.291], [10.763, 2.546, 19.71], [1.652, 7.938, 21.531], [6.618, 9.861, 17.954], [5.785, 9.695, 21.814], [6.7, 6.287, 17.964], [8.233, 9.759, 19.329], [6.901, 7.945, 21.521], [3.733, 8.903, 15.356], [6.297, 9.439, 15.936], [4.825, 0.542, 15.252], [10.534, 6.615, 15.627], [3.196, 8.535, 12.754], [0.573, 9.758, 12.693], [6.874, 2.884, 18.362], [1.376, -0.01, 15.704], [8.043, 4.233, 17.529], [4.943, 0.654, 17.571], [5.382, 4.658, 15.747], [9.543, 2.226, 15.164], [5.815, 6.381, 15.917], [5.164, 8.067, 15.943], [1.601, 2.92, 18.546], [9.289, 5.546, 15.146], [10.33, 0.888, 17.532], [0.448, 1.514, 15.906], [1.264, 1.164, 11.401]]}, "run_times": ["melt and quench of 2 cells with the learned potential PET-MAD, 64 runs (163 atoms): 2,264 to 5,360 s each on 4 vCPUs (AMD EPYC, Intel Xeon).", "r²SCAN relaxation, 128 runs (163 atoms): 98 to 851 s each on 16 vCPUs (AMD EPYC, Intel Xeon).", "HSE06 single point, 4 runs (163 atoms): 408 to 839 s each on 16 vCPUs (AMD EPYC, Intel Xeon)."]}